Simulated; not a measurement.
{"formula": "BaAgSb", "space_group": "R3m", "property": "spin–orbit splittings at the band edges", "method": {"name": "r²SCAN with spin–orbit coupling", "program": "dft", "known_error": "In our tests on 11 semiconductors with no atom heavier than tellurium, r²SCAN's split-off energies were typically 5% under the measured ones (in Carrier and Wei, arXiv:cond-mat/0403409), while its gaps are usually too narrow, and its spin splittings have had only one test against measurement (Sakano et al., arXiv:1205.3005)."}, "notes": ["The bands, and so the gap, were made self-consistent with spin–orbit coupling, with no atom moved.", "The remaining notes are on the crystal's structure and ground state.", "With spin–orbit coupling a gap in r²SCAN+rVV10 is usually too narrow, so it needn't be nearer the real one than the gap without."], "caution": "The crystal's structure or ground state is in some doubt; see the notes after the results.", "structure": {"cell": {"a": 4.825, "c": 28.821}, "sites": [["Ba", "3a", 0, 0, 0], ["Ba", "3a", 0, 0, 0.1615], ["Ag", "3a", 0, 0, 0.2689], ["Ag", "3a", 0, 0, 0.7489], ["Sb", "3a", 0, 0, 0.4143], ["Sb", "3a", 0, 0, 0.5854]], "relaxed_in": "r²SCAN+rVV10", "starting_structure": "a calculated one from the Alexandria database"}, "values": {"r²SCAN_gap_without_the_coupling_eV": 0.19, "r²SCAN_gap_with_the_coupling_eV": 0.0}, "ground_state": {"method": "r²SCAN+rVV10", "program": "dft", "energy_above_hull_meV_per_atom": 105, "magnetic_order": "none"}, "notes_on_the_results": {"notes": ["With the coupling any gap is under 0.05 eV in this functional, so there are no band edges to tell of.", "HSE06 with the coupling keeps a gap, of 0.26 eV.", "The remaining notes are on the crystal's structure and ground state.", "The crystal's relaxation began in space group Cm with 6 atoms in the primitive cell, and ended within 0.03 Å of the higher symmetry of space group R3m.", "The crystal lies 105 meV per atom above another structure of this formula, one from the Materials Project in space group P6_3/mmc.", "In r²SCAN+rVV10, a gap as narrow as this crystal's is often half the real one, or less.", "Spin–orbit coupling takes the ground state's density of states at the Fermi level from 0.00 to 0.02 per eV per atom."]}, "run_times": {"this_property": ["r²SCAN single point, 2 runs (6 atoms): 8 s (50 k-points) and 20 s (200 k-points) on 4 vCPUs (Intel Xeon).", "r²SCAN single point with band energies (6 atoms, 144 k-points, bands at 202 k-points): 17 s on 16 vCPUs (Intel Xeon).", "r²SCAN single point with band energies, 2 runs (6 atoms, 144 k-points): 17 s (bands at 11 k-points) and 27 s (bands at 61 k-points) on 4 vCPUs (Intel Xeon).", "r²SCAN+SOC single point with band energies (6 atoms, 72 k-points, with a search for the band edges over many further k-points): 53 s on 16 vCPUs (Intel Xeon).", "Together these used 23 vCPU-minutes."]}}